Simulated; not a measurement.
{"material": "amorphous SiO₂/largely crystalline HfO₂ with an oxide layer of 50% Tb and 50% Ti", "family": "dipole layers between amorphous silica and largely crystalline hafnia", "design": {"dopant": "Tb", "codopant": "Ti", "share": 50}, "added_cations_1e14_per_cm2": {"Tb": 3.63, "Ti": 3.63}, "method": "Learned potentials made this structure. NEP89 quenched the two films, and PET-MAD relaxed them, and then, with every mass set to 25 u, melted the middle of the stack at 5000 K, held it at 3200 K for 4.5 ps, cooled it to 1400 K in 9 ps and then to 100 K, and relaxed it. r²SCAN in our DFT code at 500 eV (PAW, Γ point, dipole correction) then relaxed it for up to 12 steps, towards 0.12 eV/Å. Atoms tagged 0 stayed where the potentials put them, and those tagged 2 moved as one body. The undoped stacks' and crystalline oxides' values were calculated beforehand in our DFT code, with the same PAW files. A threshold shift is the vacuum step of a blank, which is the same stack with a layer of HfO₂, less this stack's. The learned potential is poor for open 4f shells, so it melted Y in place of Tb, and only the DFT relaxation tells the two apart. There Tb is trivalent, with its 4f electrons held in the core, so their levels are left out of the gap.", "check_against_measurements": "This method missed its check: for six elements, differences between mean shifts were 0.32 V off, where 0.25 was allowed and predicting no change gives 0.44. That supports a large change's direction, and not its size. The other quantities are unchecked. No measured shift was compared for Tb. Measured with Ti alone, in other stacks: about +0.25 V for 1 nm of its oxide (Maeng et al., Applied Physics Letters 96, 082905, 2010).", "limits": "There is no silicon channel, gate metal or fixed charge, and the layer was put at the interface by hand. The potentials have no explicit long-range electrostatics. PET-MAD's energies favour large dipoles more than r²SCAN's do, so it probably exaggerates differences between layers. The slab's free faces can set its gap. The melt's height is fixed by an assumed volume for each oxide, which the added thickness mostly repeats.", "note": "This is one small glass. Its step scatters from glass to glass by 0.6 to 1.2 V, depending on the layer, so only the mean of many is a prediction. A state's shares are as our DFT code divides it among the atoms, and another division would give other shares.", "caution": "Some of these results are doubtful; see the notes after them.", "zero_of_the_shifts": "The blank only adds HfO₂ to HfO₂, which should shift nothing, yet its vacuum step lies 0.26 ± 0.05 V from that of the stack with no layer, for an unknown cause. So the zero of these shifts is unsure by about that much, and those from the blank were mostly more negative than the measured ones. This layer's mean shift is negative from the blank and positive from the stack with no layer, so the calculation doesn't show which way it moves a threshold.", "threshold_shift_of_all_cells_V": {"mean": -0.234, "standard_error": 0.068, "cells": 128, "mean_from_the_stack_with_no_layer": 0.031}, "r2SCAN": {"vacuum_step_hafnia_less_silica_eV": -2.187, "slab_gap_eV": 2.926, "highest_filled_state_shares": {"Si": 0.07, "O": 0.92, "Hf": 0.0, "Ti": 0.0, "Tb": 0.0}, "lowest_empty_state_shares": {"Si": 0.02, "O": 0.21, "Hf": 0.03, "Ti": 0.73, "Tb": 0.01}, "threshold_shift_V": 0.392, "largest_force_left_eV_per_angstrom": 0.104, "dopants": {"Tb": {"effective_coordination_number": 5.61, "oxygen_bond_angstrom": 2.279, "share_of_its_oxygens_on_Si": 0.19, "share_of_its_oxygens_on_Hf": 0.81}, "Ti": {"effective_coordination_number": 4.25, "oxygen_bond_angstrom": 1.847, "share_of_its_oxygens_on_Si": 0.71, "share_of_its_oxygens_on_Hf": 0.24}}, "Si_O_Si_bridges": 38, "oxygens_on_one_Si": 19, "O_O_bonds": 0}, "structure_from_the_learned_potentials": {"cell_angstrom": [10.5, 10.5, 29.0], "elements": "Si O O Si O O Si O O O O O O O O O O O Si Si O Si O O O O Si Si O O Si O O Si Si O Si O Si Si O O O O Si Si O O O O O O O Si Si O O O Si Si Si O O Si O O O Si O O O Si O O O O Hf O O O O Hf O O O O Hf O O O O O O Hf O Hf O O Hf O O O O Hf Hf Hf Hf Hf O Hf Hf Hf Hf O Hf Hf Hf O Hf O O O O Hf O Hf O O O O O O O O O O Hf O O Hf O Hf O O Ti Tb O O O O Tb O O Tb O O Ti O O O Ti O O Tb Ti O", "tags": "0010011010001101100100001001101110110010011110000110110111001001011101011112112111121122221212222122122211212111212211221112211122121222112221121111111111111111111111", "positions_angstrom": [[9.808, 4.388, 5.982], [6.827, 3.411, 7.775], [2.722, 10.171, 13.439], [0.954, 9.727, 6.429], [6.502, 7.398, 5.433], [5.007, 6.782, 9.781], [2.911, 4.389, 9.111], [2.878, 5.903, 8.338], [8.744, 7.522, 9.689], [0.759, 0.532, 5.443], [5.803, 4.938, 5.985], [9.678, 7.114, 7.437], [4.946, 5.685, 12.104], [1.9, 1.866, 12.078], [9.866, 4.404, 7.596], [2.058, 6.626, 12.517], [7.238, 0.884, 11.857], [4.779, 7.23, 7.27], [6.358, 0.833, 6.417], [8.561, 7.553, 11.283], [8.28, 4.0, 5.587], [10.03, 7.358, 5.874], [0.396, 3.266, 5.489], [7.738, 0.859, 7.316], [6.287, 4.542, 10.135], [0.888, 8.255, 5.748], [6.811, 3.658, 6.179], [0.485, 6.378, 12.989], [4.246, 9.916, 11.098], [4.859, 0.7, 7.133], [10.425, 3.565, 8.834], [3.105, 8.423, 9.172], [6.574, 9.948, 9.985], [3.263, 0.778, 7.567], [5.835, 3.43, 9.049], [2.93, 4.127, 10.752], [3.914, 7.117, 8.613], [10.159, 9.804, 7.451], [7.943, 10.339, 10.702], [6.037, 6.415, 6.628], [4.265, 3.652, 8.594], [9.372, 7.562, 16.811], [5.89, 1.925, 9.557], [1.527, 3.684, 8.672], [5.911, 5.951, 10.836], [0.844, 1.93, 6.294], [7.196, 6.24, 7.787], [6.655, 10.052, 5.436], [10.175, 5.834, 5.307], [0.191, 0.143, 13.168], [0.965, 8.272, 17.924], [2.39, 1.992, 6.857], [1.656, 9.928, 11.0], [1.626, 0.276, 12.419], [7.415, 8.677, 5.83], [9.86, 6.932, 11.972], [9.646, 3.224, 10.085], [3.152, 0.652, 9.174], [9.21, 0.554, 7.963], [8.287, 7.394, 8.205], [10.054, 0.465, 14.646], [6.299, 2.237, 5.572], [8.869, 8.301, 5.186], [3.008, 9.768, 10.098], [10.222, 1.77, 7.494], [9.679, 4.926, 16.16], [8.519, 9.136, 11.639], [3.116, 2.943, 11.933], [7.6, 8.695, 7.472], [9.02, 0.375, 9.576], [2.43, 9.941, 7.097], [8.637, 6.138, 16.474], [6.378, 2.76, 20.087], [8.029, 5.61, 18.008], [6.281, 5.632, 20.058], [6.294, 9.017, 23.803], [6.371, 4.15, 18.545], [1.479, 3.104, 18.691], [2.796, 9.02, 23.805], [2.87, 0.656, 19.925], [7.323, 6.365, 15.587], [9.768, 9.467, 18.322], [0.78, 0.317, 18.132], [4.54, 6.614, 21.8], [5.688, 4.418, 16.663], [8.447, 0.337, 14.551], [4.538, 2.617, 23.377], [9.792, 6.578, 23.762], [1.042, 9.339, 21.992], [2.792, 3.765, 23.814], [9.715, 2.59, 19.911], [6.29, 1.324, 23.748], [2.827, 5.539, 20.104], [2.792, 10.454, 22.271], [1.034, 1.369, 21.792], [6.294, 10.455, 22.275], [4.538, 1.364, 21.791], [9.736, 8.002, 19.748], [9.793, 10.458, 22.278], [9.794, 9.022, 23.809], [9.812, 5.469, 20.128], [4.543, 9.337, 21.986], [8.042, 1.368, 21.795], [4.544, 7.871, 23.381], [0.912, 1.502, 19.71], [8.011, 1.507, 19.602], [1.04, 2.616, 23.382], [5.409, 6.422, 16.129], [6.287, 3.765, 23.804], [0.997, 6.894, 19.616], [8.118, 6.748, 19.746], [2.803, 4.545, 18.121], [8.045, 7.871, 23.382], [5.437, 8.502, 16.351], [6.29, 5.205, 22.28], [2.791, 5.206, 22.287], [4.289, 7.14, 19.75], [4.491, 2.131, 11.805], [1.043, 7.873, 23.386], [9.79, 1.326, 23.752], [1.108, 5.654, 18.044], [2.565, 8.107, 19.914], [4.61, 8.952, 18.898], [9.792, 5.208, 22.288], [8.046, 6.617, 21.799], [3.897, 9.495, 14.834], [9.722, 0.096, 20.117], [6.334, 0.185, 20.132], [8.043, 4.091, 21.994], [8.046, 9.34, 21.989], [4.368, 3.281, 18.642], [2.792, 6.578, 23.758], [7.117, 8.134, 18.875], [2.788, 1.323, 23.742], [1.041, 4.092, 22.0], [6.295, 6.575, 23.752], [6.21, 9.599, 17.89], [4.273, 6.219, 17.943], [4.538, 4.088, 21.989], [8.04, 2.619, 23.381], [9.79, 3.768, 23.814], [4.782, 1.531, 19.699], [3.545, 0.394, 16.12], [1.038, 6.619, 21.804], [6.838, 0.676, 13.785], [9.906, 4.104, 18.353], [4.163, 6.424, 14.624], [5.365, 0.988, 17.84], [7.92, 2.972, 18.126], [2.497, 8.402, 15.917], [2.698, 9.64, 17.952], [10.492, 9.78, 15.745], [7.181, 6.724, 11.49], [0.838, 3.804, 14.987], [0.372, 7.21, 14.405], [3.048, 3.869, 13.325], [0.66, 8.106, 15.929], [0.061, 1.884, 15.178], [5.672, 9.837, 13.915], [8.093, 0.072, 17.998], [5.479, 0.769, 10.861], [2.754, 3.849, 16.254], [0.298, 4.833, 13.279], [4.579, 2.416, 16.166], [3.497, 5.67, 13.098], [6.008, 1.951, 14.658]]}, "structure_after_r2SCAN": {"cell_angstrom": [10.5, 10.5, 29.0], "elements": "Si O O Si O O Si O O O O O O O O O O O Si Si O Si O O O O Si Si O O Si O O Si Si O Si O Si Si O O O O Si Si O O O O O O O Si Si O O O Si Si Si O O Si O O O Si O O O Si O O O O Hf O O O O Hf O O O O Hf O O O O O O Hf O Hf O O Hf O O O O Hf Hf Hf Hf Hf O Hf Hf Hf Hf O Hf Hf Hf O Hf O O O O Hf O Hf O O O O O O O O O O Hf O O Hf O Hf O O Ti Tb O O O O Tb O O Tb O O Ti O O O Ti O O Tb Ti O", "tags": "0010011010001101100100001001101110110010011110000110110111001001011101011112112111121122221212222122122211212111212211221112211122121222112221121111111111111111111111", "positions_angstrom": [[9.808, 4.388, 5.982], [6.827, 3.411, 7.775], [2.546, 10.13, 13.355], [0.954, 9.727, 6.429], [6.502, 7.398, 5.433], [4.997, 6.778, 9.788], [2.903, 4.39, 9.088], [2.878, 5.903, 8.338], [8.738, 7.535, 9.695], [0.759, 0.532, 5.443], [5.803, 4.938, 5.985], [9.678, 7.114, 7.437], [4.949, 5.628, 12.082], [1.883, 1.879, 11.998], [9.866, 4.404, 7.596], [2.031, 6.628, 12.316], [7.195, 0.958, 11.782], [4.779, 7.23, 7.27], [6.358, 0.833, 6.417], [8.515, 7.6, 11.283], [8.28, 4.0, 5.587], [10.03, 7.358, 5.874], [0.396, 3.266, 5.489], [7.738, 0.859, 7.316], [6.304, 4.535, 10.122], [0.888, 8.255, 5.748], [6.811, 3.658, 6.179], [0.494, 6.358, 12.878], [4.189, 9.885, 11.107], [4.859, 0.7, 7.133], [10.424, 3.514, 8.804], [3.096, 8.419, 9.146], [6.52, 9.945, 9.977], [3.263, 0.778, 7.567], [5.832, 3.424, 9.041], [2.927, 4.146, 10.734], [3.914, 7.117, 8.613], [10.159, 9.804, 7.451], [7.892, 10.373, 10.678], [6.037, 6.415, 6.628], [4.265, 3.652, 8.594], [9.372, 7.598, 16.596], [5.871, 1.918, 9.54], [1.53, 3.663, 8.658], [5.91, 5.935, 10.821], [0.844, 1.93, 6.294], [7.196, 6.24, 7.787], [6.655, 10.052, 5.436], [10.175, 5.834, 5.307], [0.046, 0.238, 12.945], [0.834, 8.423, 17.803], [2.39, 1.992, 6.857], [1.586, 9.942, 10.889], [1.527, 0.301, 12.292], [7.415, 8.677, 5.83], [9.809, 7.06, 12.048], [9.663, 3.109, 10.046], [3.185, 0.651, 9.176], [9.21, 0.554, 7.963], [8.287, 7.394, 8.205], [10.003, 0.514, 14.465], [6.299, 2.237, 5.572], [8.869, 8.301, 5.186], [2.98, 9.754, 10.07], [10.222, 1.77, 7.494], [9.534, 4.962, 15.978], [8.419, 9.172, 11.636], [3.098, 2.956, 11.897], [7.6, 8.695, 7.472], [8.993, 0.358, 9.566], [2.43, 9.941, 7.097], [8.558, 6.231, 16.27], [6.282, 2.968, 19.922], [7.93, 5.799, 17.828], [6.202, 5.911, 19.857], [6.223, 9.202, 23.637], [6.275, 4.345, 18.359], [1.418, 3.241, 18.526], [2.725, 9.204, 23.639], [2.808, 0.793, 19.775], [7.255, 6.504, 15.378], [9.597, 9.562, 18.259], [0.679, 0.421, 17.986], [4.469, 6.799, 21.634], [5.63, 4.556, 16.468], [8.386, 0.424, 14.473], [4.468, 2.801, 23.211], [9.721, 6.763, 23.596], [0.971, 9.524, 21.825], [2.721, 3.95, 23.648], [9.659, 2.738, 19.737], [6.219, 1.508, 23.581], [2.739, 5.672, 19.942], [2.722, 10.639, 22.105], [0.964, 1.553, 21.626], [6.223, 10.639, 22.108], [4.467, 1.548, 21.625], [9.748, 8.142, 19.73], [9.723, 10.643, 22.111], [9.723, 9.206, 23.643], [9.716, 5.627, 19.943], [4.472, 9.522, 21.82], [7.972, 1.552, 21.629], [4.473, 8.055, 23.215], [0.843, 1.626, 19.518], [7.938, 1.71, 19.43], [0.969, 2.801, 23.216], [5.35, 6.558, 15.942], [6.216, 3.95, 23.638], [0.963, 7.045, 19.448], [8.107, 6.925, 19.571], [2.719, 4.676, 17.917], [7.974, 8.055, 23.216], [5.423, 8.629, 16.227], [6.22, 5.39, 22.114], [2.72, 5.39, 22.121], [4.24, 7.202, 19.579], [4.472, 2.135, 11.797], [0.972, 8.057, 23.22], [9.719, 1.511, 23.586], [1.046, 5.811, 17.853], [2.542, 8.248, 19.69], [4.736, 8.961, 18.79], [9.721, 5.393, 22.122], [7.975, 6.801, 21.633], [3.812, 9.557, 14.712], [9.616, 0.253, 19.976], [6.271, 0.366, 19.959], [7.972, 4.275, 21.828], [7.976, 9.524, 21.823], [4.287, 3.421, 18.447], [2.722, 6.762, 23.592], [7.53, 8.482, 18.543], [2.717, 1.508, 23.576], [0.971, 4.277, 21.833], [6.225, 6.76, 23.586], [6.211, 9.773, 17.736], [4.239, 6.296, 17.77], [4.467, 4.272, 21.823], [7.97, 2.804, 23.215], [9.719, 3.952, 23.648], [4.709, 1.709, 19.529], [3.476, 0.488, 15.948], [0.967, 6.804, 21.638], [6.794, 0.852, 13.704], [9.84, 4.249, 18.174], [4.083, 6.593, 14.465], [5.26, 1.1, 17.684], [7.822, 3.179, 17.977], [2.503, 8.459, 15.913], [2.636, 9.751, 17.831], [10.51, 9.77, 15.445], [7.16, 6.73, 11.483], [0.733, 3.878, 14.819], [0.559, 6.984, 14.411], [3.03, 3.889, 13.288], [0.649, 8.134, 15.82], [0.062, 1.902, 15.028], [5.563, 10.064, 13.82], [8.052, 0.367, 17.817], [5.412, 0.754, 10.825], [2.667, 3.977, 16.081], [0.272, 4.797, 13.007], [4.496, 2.531, 15.974], [3.449, 5.7, 12.988], [6.047, 2.195, 14.538]]}, "notes_on_the_results": {"known_limit": "Where our DFT code holds a lanthanide's 4f shell in the core, it uses pslibrary's PAW files with an added f projector. That projector was set by agreement with VASP, so a repeat in VASP isn't wholly independent. "}, "run_times": ["melt and quench of 2 cells with the learned potential PET-MAD, 64 runs (166 atoms): 2,041 to 7,983 s each on 4 vCPUs (AMD EPYC, Intel Xeon).", "r²SCAN relaxation in our DFT code, 128 runs (166 atoms): 125 to 1,268 s each on 16 vCPUs (AMD EPYC, Intel Xeon).", "HSE06 single point in our DFT code, 4 runs (166 atoms): 578 to 921 s each on 16 vCPUs (AMD EPYC, Intel Xeon)."]}